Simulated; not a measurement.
{"formula": "TlSc(CO3)2", "space_group": "C2/c", "property": "electric field gradients and quadrupole couplings", "method": {"name": "r²SCAN", "program": "dft", "known_error": "In our tests on 74 crystals, 83 quadrupole couplings of various elements lay typically 10% from the measured ones, and within 25% four times in five, though small ones can be far off."}, "notes": ["The gradients are for atoms at rest. Vzz is the tensor's principal value of largest size. A coupling is the size of eQVzz/h, for the isotope's tabulated quadrupole moment Q (Stone, IAEA, INDC(NDS)-0833, 2021). A site's number counts its element's sites in the structure's order.", "Spin–orbit coupling is left out, which can move the gradients at and beside Tl. In our tests it moved some heavy elements' by next to nothing, and Bi's in Bi₂Se₃ by over half.", "We haven't compared a gradient at Tl with measurement, so the known error doesn't cover it.", "The remaining notes are on the crystal's structure and ground state.", "The gap in r²SCAN is typically 20 to 30% too narrow, by our tests."], "caution": "Some of these results are doubtful; see the notes after them.", "structure": {"cell": {"a": 8.456, "b": 9.612, "c": 6.788, "beta": 107.39}, "sites": [["Tl", "4e", 0, 0.1003, 0.25], ["Sc", "4e", 0, 0.6639, 0.25], ["C", "8f", 0.2018, 0.3882, 0.2119], ["O", "8f", 0.0852, 0.3306, 0.0682], ["O", "8f", 0.163, 0.1781, 0.7056], ["O", "8f", 0.1837, 0.4894, 0.7753]], "relaxed_in": "r²SCAN", "starting_structure": "a calculated one from the Alexandria database"}, "values": {"sites": {"Tl": {"Vzz_1e21_V_per_m2": 8.62, "asymmetry": 0.06}, "Sc": {"Vzz_1e21_V_per_m2": -1.53, "asymmetry": 0.37, "Vzz_axis": "towards a neighbouring O", "isotope": "45Sc", "quadrupole_coupling_size_MHz": 8.16, "highest_NQR_line_MHz": 1.72}, "C": {"Vzz_1e21_V_per_m2": 2.83, "asymmetry": 0.09}, "O1": {"Vzz_1e21_V_per_m2": 12.3, "asymmetry": 0.9, "isotope": "17O", "quadrupole_coupling_size_MHz": 7.63, "highest_NQR_line_MHz": 2.05}, "O2": {"Vzz_1e21_V_per_m2": 12.2, "asymmetry": 0.92, "isotope": "17O", "quadrupole_coupling_size_MHz": 7.54, "highest_NQR_line_MHz": 2.02}, "O3": {"Vzz_1e21_V_per_m2": 12.1, "asymmetry": 0.91, "isotope": "17O", "quadrupole_coupling_size_MHz": 7.51, "highest_NQR_line_MHz": 2.02}}}, "ground_state": {"method": "r²SCAN", "program": "dft", "energy_above_hull_meV_per_atom": 0, "magnetic_order": "none"}, "notes_on_the_results": {"notes": ["Where the asymmetry is near 1, Vzz's sign and axis say little."]}, "run_times": {"this_property": ["r²SCAN single point with electric field gradients (20 atoms, 144 k-points): 4 s on 16 vCPUs (AMD EPYC)."]}}